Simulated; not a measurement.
{"series": "Loss of Cl from SnClZ3 as a radical, in the gas", "what_changes": "the ligand Z, which stays", "about": "These values are gathered from the members' own records, and the series may have further members that aren't given here. A pair of members is compared in the methods that have both. The methods disagree on it if two put it in opposite orders, each by more than any stated margin, and it's otherwise too close to tell if one is within that margin. Signs are counted likewise. A percentage is null where the mean size is within the margin. Agreement between methods doesn't show that they're right.", "quantities": [{"quantity": "the reaction's enthalpy at 298 K, in kJ/mol", "methods_and_checks": ["Single points, in Gaussian bases, on PBE0-D3(BJ) structures, with shared vibrational and spin–orbit terms. CCSD(T) is in a triple-zeta basis, with MP2's correction to quadruple zeta. A member may never have been made. The check that follows covers only the members that are marked as within it. On 36 measured main-group bond enthalpies (nearly all to H, halogens or alkyls, and none of them to Ga or In), ωB97M-V is off by a mean of 10 kJ/mol (3.1%), and passes the marks that were set beforehand."], "members": [{"member": "SnH3Cl (Z = H)", "note": "It's within the check.", "ωB97M-V": 388.5, "PBE0-D3(BJ)": 384.4, "r²SCAN-D4": 383.3, "ωB97M(2)": 388.0, "CCSD(T)": 381.6}, {"member": "SnMe3Cl (Z = Me)", "note": "It's within the check.", "ωB97M-V": 417.6, "PBE0-D3(BJ)": 412.3, "r²SCAN-D4": 411.3, "ωB97M(2)": 417.3, "CCSD(T)": 411.5}, {"member": "SnF3Cl (Z = F)", "note": "It's within the check.", "ωB97M-V": 349.0, "PBE0-D3(BJ)": 343.7, "r²SCAN-D4": 343.0, "ωB97M(2)": 350.7, "CCSD(T)": 350.0}, {"member": "SnCl4 (Z = Cl)", "note": "It's within the check.", "ωB97M-V": 348.8, "PBE0-D3(BJ)": 341.0, "r²SCAN-D4": 339.5, "ωB97M(2)": 352.1, "CCSD(T)": 346.0}, {"member": "SnCl(NH2)3 (Z = NH2, amido)", "note": "It's within the check.", "ωB97M-V": 384.8, "PBE0-D3(BJ)": 376.1, "r²SCAN-D4": 368.7, "ωB97M(2)": 385.2, "CCSD(T)": 379.3}, {"member": "SnCl(NMe2)3 (Z = NMe2, dimethylamido)", "note": "It's within the check.", "ωB97M-V": 378.7, "PBE0-D3(BJ)": 361.6, "r²SCAN-D4": 345.3, "ωB97M(2)": 376.1, "CCSD(T)": 369.7}, {"member": "SnCl(OH)3 (Z = OH, hydroxo)", "note": "It's within the check.", "ωB97M-V": 366.2, "PBE0-D3(BJ)": 360.0, "r²SCAN-D4": 356.9, "ωB97M(2)": 367.8, "CCSD(T)": 365.3}, {"member": "SnCl(OiPr)3 (Z = OiPr, isopropoxo)", "note": "It's within the check.", "ωB97M-V": 373.2, "PBE0-D3(BJ)": 364.3, "r²SCAN-D4": 358.8, "ωB97M(2)": 373.9}], "agreement": {"margin": 4.0, "all methods": {"on_each_member's_sign": {"agree": 8, "disagree": 0}, "on_each_pair's_order": {"agree": 22, "disagree": 2, "too_close_to_tell": 4}}, "PBE0-D3(BJ) against ωB97M-V": {"on_each_member's_sign": {"agree": 8, "disagree": 0}, "on_each_pair's_order": {"agree": 24, "disagree": 0, "too_close_to_tell": 4}, "mean_difference": -7.92, "mean_absolute_difference_as_percent_of_the_mean_size": 2.1, "mean_absolute_difference_in_changes_between_members_as_percent_of_their_mean_size": 16.3}, "r²SCAN-D4 against ωB97M-V": {"on_each_member's_sign": {"agree": 8, "disagree": 0}, "on_each_pair's_order": {"agree": 22, "disagree": 2, "too_close_to_tell": 4}, "mean_difference": -12.5, "mean_absolute_difference_as_percent_of_the_mean_size": 3.3, "mean_absolute_difference_in_changes_between_members_as_percent_of_their_mean_size": 36.8}, "ωB97M(2) against ωB97M-V": {"on_each_member's_sign": {"agree": 8, "disagree": 0}, "on_each_pair's_order": {"agree": 25, "disagree": 0, "too_close_to_tell": 3}, "mean_difference": 0.538, "mean_absolute_difference_as_percent_of_the_mean_size": 0.4, "mean_absolute_difference_in_changes_between_members_as_percent_of_their_mean_size": 7.9}, "CCSD(T) against ωB97M-V": {"on_each_member's_sign": {"agree": 7, "disagree": 0}, "on_each_pair's_order": {"agree": 19, "disagree": 0, "too_close_to_tell": 2}, "mean_difference": -4.31, "mean_absolute_difference_as_percent_of_the_mean_size": 1.2, "mean_absolute_difference_in_changes_between_members_as_percent_of_their_mean_size": 14.9}}}, {"quantity": "the length of the bond that breaks, in Å", "methods_and_checks": ["Relaxed in PBE0-D3(BJ), in the DFT code. On 33 measured gas-phase bond lengths, PBE0-D3(BJ) is off by a mean of 0.009 Å (0.5%), and passes the marks that were set beforehand."], "members": [{"member": "SnH3Cl (Z = H)", "PBE0-D3(BJ)": 2.336}, {"member": "SnMe3Cl (Z = Me)", "PBE0-D3(BJ)": 2.362}, {"member": "SnF3Cl (Z = F)", "PBE0-D3(BJ)": 2.264}, {"member": "SnCl4 (Z = Cl)", "PBE0-D3(BJ)": 2.29}, {"member": "SnCl(NH2)3 (Z = NH2, amido)", "PBE0-D3(BJ)": 2.356}, {"member": "SnCl(NMe2)3 (Z = NMe2, dimethylamido)", "PBE0-D3(BJ)": 2.371}, {"member": "SnCl(OH)3 (Z = OH, hydroxo)", "PBE0-D3(BJ)": 2.307}, {"member": "SnCl(OiPr)3 (Z = OiPr, isopropoxo)", "PBE0-D3(BJ)": 2.326}]}]}